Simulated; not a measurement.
{"formula": "YSc3Hf2N6", "space_group": "C2/m", "property": "optical response and colour of a metal", "method": {"name": "r²SCAN", "program": "dft", "known_error": "In our tests on 21 metals, its reflectance near 633 nm missed the measured one by 4 percentage points in the median, but by 19 to 28 in copper, TiN and AuAl₂, and in an earlier test by 38 in VN."}, "notes": ["The spectrum is that of independent particles, without local fields or spin–orbit coupling. The free electrons' damping isn't calculated, but taken as 0.1 eV. The transitions between bands are smeared by 0.1 eV, and their lifetimes, which would smooth peaks and dips, are left out.", "A reflectance is a flat surface's at normal incidence, and the colour is that of its mirror reflection in daylight. They and ε are means over polarisations. The film is free-standing and has that mean ε, and the sunlight is AM1.5G. The sphere is far smaller than the wavelength, and a value for a range is a mean over photon energy. The dip is the lowest clear local minimum from 390 to 750 nm, and its place is only rough.", "The lowest plasmon is taken as the first energy at which ε₁ rises through zero with an ε₂ under 2, or under 5 if that zero is sharp. The strongest peak of energy loss can lie far higher."], "values": {"unscreened_plasma_energy_of_free_electrons_eV": 5.52, "least_unscreened_plasma_energy_over_polarisations_eV": 5.32, "polarisation_of_plasmon_and_onset": "none, as they are those of the mean ε", "lowest_plasmon_eV": 2.08, "interband_onset_eV": null, "width_of_clear_window_above_plasmon_eV": 0.8, "reflectance_percent": {"450 nm": 15, "550 nm": 1, "633 nm": 62, "650 nm": 70}, "permittivity_at_633_nm": {"ε1": -1.1, "ε2": 0.6}, "dip_in_reflectance": {"wavelength_nm": 560, "reflectance_percent": 1}, "interband_ε2": {"0.5 eV": 9.8, "0.75 eV": 3.3, "1 eV": 1.3, "1.25 eV": 0.7, "1.5 eV": 0.37, "2 eV": 0.18, "3 eV": 1.9, "5 eV": 5.2}, "plasmonic_quality_−ε1/ε2_at_633_nm": 1.9, "colour_CIELAB": {"L*": 41, "a*": 65, "b*": -6, "C*": 65}, "sunlight_absorbed_by_an_opaque_piece_percent": 39, "daylight_through_a_10_nm_film_percent": 95, "width_of_hyperbolic_range_eV": 0.0, "absorption_of_a_small_sphere_in_water_um2_per_um3": {"400 to 700 nm": 16, "700 to 1350 nm": 29}, "mean_interband_ε2_from_800_to_2500_nm": 2.4}, "structure": {"cell": {"a": 14.07, "b": 3.229, "c": 6.471, "beta": 102.94}, "sites": [["Y", "2a", 0, 0, 0], ["Sc", "2c", 0, 0, 0.5], ["Sc", "4i", 0.3329, 0, 0.1672], ["Hf", "4i", 0.3331, 0, 0.6651], ["N", "4i", 0.1688, 0, 0.5801], ["N", "4i", 0.1717, 0, 0.0934], ["N", "4i", 0.4963, 0, 0.7353]], "relaxed_in": "r²SCAN", "starting_structure": "a calculated one from the Alexandria database"}, "ground_state": {"method": "r²SCAN", "program": "dft", "energy_above_hull_meV_per_atom": 38, "magnetic_order": "none"}, "notes_on_the_results": {"notes": ["The free electrons' plasma energy is 5.52 eV (5.7 along b, 5.6 at 43° from c and 5.3 at 31° from a). With the transitions between bands, the lowest plasmon lies at 2.08 eV, where the mean ε₁ rises through zero and ε₂, with the free electrons' part, is 0.51.", "The mean ε₂ of the transitions between bands is already over 1 at 0.3 eV, the lowest energy that is looked at, so no onset is given. But it falls under 1 higher up. Counting only energies below 5 eV, it stays there longest from 1.10 eV, and that stretch ends at 2.88 eV. It stays under 1 from the plasmon up to 2.88 eV, which is a clear window of 0.80 eV.", "Between 0.5 and 5 eV, a small sphere of it in water absorbs with its most prominent peak at 1.75 eV, where its cross-section for each volume is 231 μm² per μm³ and ε is −3.4 + 0.76i. The sphere's plasmon needs ε₁ near −3.5 and a small ε₂."]}, "run_times": {"this_property": ["r²SCAN single point with independent-particle optics (12 atoms, 450 k-points, 225-point k-mesh for the optics, 141 bands, k·p interpolation between the k-points): 45 s on 16 vCPUs (AMD EPYC)."]}}